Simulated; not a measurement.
{"property": "binding of a point defect to a dislocation", "host": "InP", "host_structure": "zinc-blende", "dislocation": "perfect 60° dislocation", "burgers_vector": "1/2⟨110⟩, 4.18 Å long", "line": "⟨110⟩", "glide_plane": "{111}", "core": "P core", "form": "glide set, with a 5/7 ring and a single period (rings as seen along the line)", "defect": "Be in place of In", "series": ["Substitutes for In, and its vacancy, at the perfect 60° dislocation (P core) in InP, by defect", "Be in place of In at the dislocations of InP, by dislocation"], "definition": "The defect's energy in the perfect crystal less that at its best place found at the core, each over the same cell without it, so that a positive value means attraction. The defect is defined by the atoms added and removed, and may take any shape. The main value has the Fermi level 63% of the way up each method's own gap, which is about as near to the middle as the clean cores stay neutral in HSE06, and on each side the charge that HSE06 makes stable there, among those found. The cores' own bands keep their filling.", "cell": "A periodic cell of 576 atoms, 16.7 Å long along the line, has two straight dislocations of opposite sign. Each lies 20 Å from the nearest other, and the cell was strained to cancel its mean stress, except along the line. They were begun undissociated, and the cell is too small for widely split partials. The two cores are chemically unlike, and can carry opposite charges, which shifts each one's electrostatic potential. One dislocation takes the defect.", "method": "Plane-wave PAW DFT in our DFT code, at 0 K, with no vibrations or spin–orbit coupling. Every run has a cutoff of 330 eV (the middle of its fade, and below the program's default for many elements) and Gaussian smearing of 0.01 eV. r²SCAN relaxed the structures, at its own lattice. The values in HSE06 and a dielectric-dependent r²SCAN hybrid (10.3% exact exchange, which is 1/ε∞ in r²SCAN) are single points on those. Each supercell's energy follows our DFT code's search for lower electronic states, magnetic ones included. The reference is a perfect supercell of 576 atoms with the same length along the line. Forces are under 0.02 eV/Å, at the k-point (¼, ¼, ¼). Charged cells have Kumagai and Oba's correction, with r²SCAN's static permittivity (a mean of 12.7), and the two cells are aligned by the potential at the atoms farthest from the cores. A charge counts only where our own test finds its carriers bound to the defect, and not spread through the cell or along a core. A carrier that only a hybrid's own relaxation would trap is missed.", "search": "At the core the learned potential PET-MAD made 57 relaxations, from unlike sites and from random leaps. At each charge of the main search another learned potential relaxed 37 starts. DFT relaxed 27 structures: the lowest of those and some sites picked for their strain or bonding, and at other charges its own lowest and some with a bond opened. The perfect crystal was searched likewise, with 3 in DFT.", "known_errors": "This kind of calculation missed its small check against measurements. In Si, r²SCAN binds neutral O 44% and neutral B 90% more strongly than measured, and neutral Au 53% more weakly, though measurements average over sites. A weaker check of sites, mostly against images of nitride alloys, passed with 9 of 10: in eight cases in GaN, AlN and diamond (four from one experiment) r²SCAN puts the solute on the observed side of the core, as its size alone would, and in GaN it picks the dislocation that gathers more Al, but not the one that gathers more Mg. Binding energies in other hosts, and the charge levels, are unchecked. In 15 repeats, a cell with 1.8 times the atoms changed r²SCAN's binding by 0.025 eV (3%) on average, and by up to 0.08 eV (20%) for a charged dopant in GaAs. In 5, a longer line changed it by 0.016 eV (1%) on average. In 29 random cases, two searches from different seeds, one twice as wide and neither with exchanges of atoms, gave main values within 0.05 eV in 25. For a vacancy and an interstitial in SiC they differed by 0.6 and 0.7 eV (19 and 66%). In 6 cases the energy at some charge differed by over 0.1 eV, so the other charges and the levels are less sure. On 67 bindings in 14 semiconductors, r²SCAN in VASP differed by 0.024 eV (2%) on average, and at most by 0.18 eV (43%), for Cu in InP. That leaves out five in which VASP ended in another spin state, and those in which it gave no value. In 58 tests of r²SCAN, PBEsol and RPBE on small cells, these settings gave forces within 0.5% of those at 600 eV with the default cores.", "doubts": ["A charged defect's binding here includes the electrostatic potential of a charged line, which depends on the distance to the other core, and in a real crystal on its screening."], "charge": {"at_the_core": 1, "in_the_perfect_crystal": -1}, "binding_energy_eV": {"r²SCAN": 0.48, "HSE06": 0.68, "dielectric-dependent r²SCAN hybrid": 0.44}, "agreement": "All find attraction. They span 0.24 eV, or 45% of their mean size.", "by_charge": {"+3": {"r²SCAN at the core": "4 P at 2.15–2.25 Å, 0.0 μB, but not stable while the clean core is neutral, so the core itself may hold these carriers", "r²SCAN in the perfect crystal": "not calculated"}, "+2": {"r²SCAN at the core": "4 P at 2.15–2.24 Å, 1.0 μB, but not stable while the clean core is neutral, so the core itself may hold these carriers", "r²SCAN in the perfect crystal": "not calculated"}, "+1": {"r²SCAN at the core": "4 P at 2.14–2.30 Å, 0.0 μB", "r²SCAN in the perfect crystal": "leaves holes in a band"}, "0": {"r²SCAN at the core": "4 P at 2.14–2.30 Å, 1.0 μB", "r²SCAN in the perfect crystal": "leaves holes in a band"}, "−1": {"r²SCAN at the core": "4 P at 2.14–2.29 Å, 0.0 μB", "r²SCAN in the perfect crystal": "4 P at 2.26 Å, 0.0 μB", "binding_eV": {"r²SCAN": 0.21, "HSE06": 0.24}}}, "charge_levels": {"about": "Transitions between the charges that count, in eV above the perfect crystal's valence edge, so with no shallow, hydrogen-like ones. HSE06 has only the charges that r²SCAN makes stable, or nearly so, in or near its gap, at the core or in the crystal. The core's are given only within the window in which the clean core stays neutral, as judged by the clean array's bands and by opening or forming a bond to trap two carriers, with like trials of one.", "r²SCAN": {"crystal's_gap": 1.03, "in_the_perfect_crystal": "none found", "window": [0.53, 0.89], "at_the_core": {"+1/−1": 0.78}, "binding_eV_with_the_Fermi_level_at_the_window's_ends": [0.71, 0.21]}, "HSE06": {"crystal's_gap": 1.36, "in_the_perfect_crystal": "none found", "window": [0.81, 1.2], "at_the_core": {"+1/−1": 1.07}, "binding_eV_with_the_Fermi_level_at_the_window's_ends": [0.77, 0.24]}}, "by_place": {"about": "r²SCAN's binding at each unlike place that it relaxed, with the charge −1 there and in the perfect crystal.", "columns": ["x from the core's middle (Å)", "y", "the clean site's volume (% over the crystal's)", "nearest atoms", "binding (eV)"], "rows": [[-1.7, -2.5, -4.9, "4 P at 2.14–2.29 Å", 0.21], [-5.1, -2.3, -2.8, "4 P at 2.16–2.34 Å", 0.1], [1.5, -2.5, -6.5, "4 P at 2.15–2.26 Å", 0.02], [-8.4, 11.4, 0.0, "4 P at 2.25–2.27 Å", -0.01, "between the dislocations"], [-1.7, -2.5, -4.9, "4 P at 2.15–2.29 Å", -0.17], [-1.8, 1.0, -2.5, "4 P at 2.17–2.43 Å", -0.17], [-1.7, -2.5, -4.9, "4 P at 2.14–2.31 Å", -0.37], [1.5, 4.4, 8.2, "4 P at 2.26–2.58 Å", -0.57]]}, "structures_in_r²SCAN": {"about": "Of the main states. Atoms are given in Å from the guest, with z along the line, and at the core y normal to {111}. The crystal's nearest neighbours are 2.56 Å apart. A Löwdin charge depends on its basis, and suits only a comparison of the two places.", "clean_core": {"period_ang": 4.18, "in_8.35_ang_of_line": {"rings_of_3_4_5_or_7_atoms": {"5": 2, "7": 6}, "atoms_without_their_four_usual_neighbours": {"P bonded to 2 In and 1 P": 2, "P bonded to 3 In and 1 P": 2}}, "shortest_and_longest_bonds_ang": {"In–P": [2.49, 2.72], "P–P": [2.21, 2.21]}, "least_and_greatest_bond_angle_deg": [83, 136]}, "at_the_core": {"ang_from_the_core's_middle": 3.1, "side": "the extra half-plane's (compressed)", "clean_site's_Voronoi_volume_percent_over_the_crystal's": -4.9, "clean_site's_neighbours": {"P": 4}, "electron's_potential_energy_at_the_clean_site_over_the_far_atoms'_eV": 0.25, "nearest_atoms": "4 P at 2.14–2.30 Å", "ang_off_its_site": 0.08, "host_atoms_that_moved_over_0.3_bonds": 1, "Lowdin_charge_e": 1.38, "moment_added_to_the_cell_muB": 0.0, "charge_correction_eV": 0.05, "atoms": ["Be 0.00 0.00 0.00", "P 0.90 -0.74 1.79", "P -2.08 -0.60 0.04", "P 0.95 -0.87 -1.85", "P 0.53 2.23 0.22", "In 3.24 -0.04 1.32", "P 2.66 2.30 -0.20", "In -3.33 0.27 -1.94", "In -3.26 0.27 2.10", "In 1.09 -3.26 1.88", "In -2.41 -3.11 -0.05", "In -0.42 3.62 -1.68", "In 0.06 -0.01 -4.02", "In 0.08 0.06 4.09", "In 1.06 -3.34 -2.22", "In 3.29 -0.25 -2.53", "In -0.04 3.58 2.35", "P -2.85 2.81 -1.82", "P 0.82 2.45 -3.57", "P 2.79 2.28 -2.54", "P -2.59 2.79 2.37"]}, "in_the_perfect_crystal": {"nearest_atoms": "4 P at 2.26 Å", "ang_off_its_site": 0.0, "host_atoms_that_moved_over_0.3_bonds": 0, "Lowdin_charge_e": 1.37, "moment_added_to_the_cell_muB": 0.0, "charge_correction_eV": 0.05, "atoms": ["Be 0.00 0.00 0.00", "P -2.13 -0.75 0.00", "P 0.00 2.26 0.00", "P 1.07 -0.75 -1.85", "P 1.06 -0.75 1.85", "In -3.52 -0.01 -2.01", "In -1.16 3.33 -2.01", "In -3.52 -0.02 2.02", "In -1.16 3.33 2.02", "In -2.36 -3.30 0.00", "In 1.18 -3.30 -2.05", "In 2.33 3.33 0.00", "In 1.18 -3.30 2.05", "In 3.51 -0.01 -2.05", "In 3.51 -0.01 2.05", "In 0.03 -0.02 -4.07", "In 0.03 -0.02 4.07"]}}, "run_times": ["r²SCAN relaxation of the host alone in the dipole's cell, with a search for lower electronic states, in our DFT code (576 atoms): 53 s on one H200.", "a search of a defect's sites and shapes, with the learned potential PET-MAD, 2 runs (576 atoms): 134 to 230 s each on 16 vCPUs (AMD EPYC, Intel Xeon).", "r²SCAN relaxation of the defect in the dipole's cell, with a search for lower electronic states, in our DFT code, 27 runs (576 atoms): 51 to 144 s each on one H100.", "relaxations with a learned potential, and not DFT, 8 runs (576 atoms): 4 to 15 s each on one shared H100.", "r²SCAN relaxation of the host after the guest has left, in the dipole's cell, with a search for lower electronic states, in our DFT code, 9 runs (576 atoms): 52 to 73 s each on one H100.", "HSE06 single point of the defect in the dipole's cell, with a search for lower electronic states, in our DFT code, 5 runs (576 atoms): 124 to 132 s each on one H100.", "HSE06 single point of the host alone in the dipole's cell, with a search for lower electronic states, in our DFT code (576 atoms): 116 s on one H100.", "r²SCAN relaxation of carriers that the clean core traps, in the dipole's cell, with a search for lower electronic states, in our DFT code (576 atoms): 379 s on one H200.", "HSE06 single point of carriers that the clean core traps, in the dipole's cell, with a search for lower electronic states, in our DFT code (576 atoms): 240 s on one H200.", "r²SCAN relaxation of carriers that the clean core traps, in the dipole's cell, with a search for lower electronic states, in our DFT code, 7 runs (576 atoms): 55 to 415 s each on one H100.", "HSE06 single point of carriers that the clean core traps, in the dipole's cell, with a search for lower electronic states, in our DFT code, 2 runs (576 atoms): 127 to 142 s each on one H100.", "dielectric-dependent r²SCAN hybrid single point of the defect in the dipole's cell, with a search for lower electronic states, in our DFT code (576 atoms): 159 s on one H100.", "dielectric-dependent r²SCAN hybrid single point of the host alone in the dipole's cell, with a search for lower electronic states, in our DFT code (576 atoms): 153 s on one H100.", "r²SCAN relaxation of the host alone in the perfect supercell, with a search for lower electronic states, in our DFT code (576 atoms): 46 s on one H100.", "r²SCAN relaxation of the defect in the perfect supercell, with a search for lower electronic states, in our DFT code, 3 runs (576 atoms): 55 to 106 s each on one H200.", "HSE06 single point of the defect in the perfect supercell, with a search for lower electronic states, in our DFT code (576 atoms): 114 s on one H200.", "HSE06 single point of the host alone in the perfect supercell, with a search for lower electronic states, in our DFT code (576 atoms): 111 s on one H200.", "dielectric-dependent r²SCAN hybrid single point of the defect in the perfect supercell, with a search for lower electronic states, in our DFT code (576 atoms): 148 s on one H200.", "dielectric-dependent r²SCAN hybrid single point of the host alone in the perfect supercell, with a search for lower electronic states, in our DFT code (576 atoms): 148 s on one H200."]}